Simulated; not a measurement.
{"formula": "HfTiFeCo", "space_group": "F-43m", "property": "Bader charges", "method": {"name": "r²SCAN, with Bader's analysis of the density", "program": "our DFT code", "known_error": "In our tests on over 100 crystals, our DFT code's and VASP's mean charges of an element differed by 0.01 e in the median, and by about 0.3 e at most, in perchlorates, where our DFT code's match a calculation with all the electrons."}, "notes": ["A Bader charge is not an oxidation state: in a salt it's usually smaller, and in an alloy it also counts how the atoms share the space.", "Our own script averages the atoms' charges, and gives any maximum of the density on a bond between two like atoms of a non-metal or metalloid to those atoms.", "Electrons between the atoms, as in an electride, count as an atom's unless the density has a maximum there.", "The values leave out spin–orbit coupling.", "The remaining notes are on the crystal's structure and ground state.", "r²SCAN puts the magnetic metals Cr, Fe and Co too low in energy beside many of their compounds, so one that has been made can seem unstable, most of all where that element is among its competing phases.", "r²SCAN can give a metal moments that are too large, or that the real one lacks, and can choose the wrong order."], "values": {"mean_charges_e": {"Hf": 1.31, "Ti": 1.28, "Fe": -1.29, "Co": -1.3}, "mean_basin_volumes_Å3": {"Hf": 13.6, "Ti": 10.3, "Fe": 17.2, "Co": 17.0}}, "structure": {"cell": {"a": 6.148}, "sites": [["Hf", "4a", 0, 0, 0], ["Ti", "4b", 0.5, 0.5, 0.5], ["Fe", "4c", 0.25, 0.25, 0.25], ["Co", "4d", 0.75, 0.75, 0.75]], "relaxed_in": "r²SCAN", "starting_structure": "a calculated one from the Alexandria database"}, "ground_state": {"method": "r²SCAN", "program": "our DFT code", "energy_above_hull_meV_per_atom": 48, "magnetic_order": "ferrimagnetic"}, "run_times": {"this_property": ["Our DFT code, r²SCAN single point with Bader charges (4 atoms, 15×15×15 k-mesh, spin-polarised): 49 s on 4 vCPUs (AMD EPYC)."]}}